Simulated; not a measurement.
{"formula": "In2S", "space_group": "P31m", "property": "relaxed structure and formation energy", "method": {"name": "r²SCAN+rVV10", "program": "dft", "known_error": "On compounds with a large volume per atom in our tests, it missed measured formation enthalpies by 0.06 eV per atom and volumes by 1.7% on average. Its competing phases and elements may have used any of our builds. Put on one zero, their energies agreed within 0.13 meV per atom in nine of ten, but about one magnetic run in fifty ended in another state."}, "notes": ["A learned potential took the relaxation's first steps, and DFT finished it. No distortion of lower symmetry was looked for, except any that an order of spins or orbitals brings, so the crystal may be unstable against one.", "The hull is built from a list of measured and predicted phases of these elements, in the same method. Most of those were relaxed by a learned potential and then loosely by DFT, which in a few left the potential's cell as it was.", "The states at the Fermi level are averaged over about 0.1 eV.", "A label such as In1 counts that element's sites, in the structure's order.", "The formation energy is relative to fcc In and orthorhombic S₈."], "structure": {"cell": {"a": 6.62, "c": 5.867}, "sites": [["In", "3c", 0.2916, 0, 0], ["In", "3c", 0.6303, 0, 0.4122], ["S", "1a", 0, 0, 0.5993], ["S", "2b", "1/3", "2/3", 0.7488]], "relaxed_in": "r²SCAN+rVV10", "before_relaxation": {"source": "a guess, made by putting other elements into another crystal's structure, and relaxing or resizing it with learned potentials", "space_group": "P3", "cell": {"a": 6.734, "c": 5.907}, "sites": [["In", "3d", 0.0034, 0.2994, 0], ["In", "3d", 0.3661, 0.3609, 0.4149], ["S", "1a", 0, 0, 0.6146], ["S", "1b", "1/3", "2/3", 0.7437], ["S", "1c", "2/3", "1/3", 0.7618]]}}, "values": {"formation_energy_eV_per_atom": -0.392, "energy_above_hull_meV_per_atom": 79, "cohesive_energy_eV_per_atom": 3.18, "band_gap_eV": 0.0, "states_at_fermi_level_per_eV_per_atom": 0.11, "unenhanced_sommerfeld_coefficient_mJ_per_K2_per_mol_of_atoms": 0.27, "density_g_per_cm3": 5.85, "volume_Å3_per_atom": 24.74, "magnetic_order": "none", "dimensions_of_bonding": 3, "is_polar": true, "nearest_neighbours_Å": {"In–S": 2.68}, "neighbours": {"In1": "3 S (2 at 2.78 and 1 at 3.04 Å) and 5 In (2 at 3.29, 1 at 3.30 and 2 at 3.34 Å)", "In2": "3 S (1 at 2.68 and 2 at 2.88 Å) and 3 In (2 at 3.29 and 1 at 3.30 Å)", "S1": "6 In (3 at 2.68 and 3 at 3.04 Å) [SIn₆ octahedron, uneven bonds, angles 67 to 104°]", "S2": "6 In (3 at 2.78 and 3 at 2.88 Å) [SIn₆ octahedron, angles 78 to 94°]"}, "lowest_mixture_of_other_formulas": [{"formula": "InS", "space_group": "Pnnm", "share_of_atoms": 0.667, "formation_energy_eV_per_atom": -0.706, "structure_is_from": "the Materials Project"}, {"formula": "In", "share_of_atoms": 0.333}], "energy_above_that_mixture_meV_per_atom": 79}, "measured": ["Measured on In2S (phase not stated): density 5.87 g/cm³."], "notes_on_the_results": {"notes": ["The crystal's relaxation began in space group P3 with 9 atoms in the primitive cell, and ended within 0.03 Å of the higher symmetry of space group P31m.", "Through its 3 S, each In shares edges with 3 In, and corners with 9 In (In–S–In 67 to 169°).", "Another structure of this formula, one built by analogy with a form of Tl₂S, in space group P3, is level with the crystal, and has nearly the same volume.", "No moments survive from a start with parallel spins.", "It has no gap, as the valence and conduction bands overlap, by at least 0.33 eV."]}, "run_times": {"relaxation_and_ground_state": ["The learned potential PET-MAD, first guess at the structure, which DFT may not use (9 atoms): 13 s on 4 vCPUs (Intel Xeon).", "r²SCAN+rVV10 single point, 2 runs (9 atoms): 9 s (150 k-points, light settings) and 15 s (4×4×4 k-mesh, spin-polarised) on 4 vCPUs.", "r²SCAN+rVV10 single point (9 atoms, 150 k-points, spin-polarised, light settings): 6 s on 16 vCPUs (AMD EPYC).", "r²SCAN+rVV10 relaxation, 2 runs (9 atoms): 14 s (180 k-points, 8 steps) and 20 s (486 k-points, 6 steps) on 16 vCPUs (AMD EPYC).", "r²SCAN+rVV10 single point with band energies, 4 runs (9 atoms, 243 k-points): from 8 s (bands at 38 k-points) to 27 s (bands at 710 k-points) on 16 vCPUs (AMD EPYC), summing to 63 s.", "Together these used 30 vCPU-minutes."]}}